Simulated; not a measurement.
{"formula": "Hf2Pd3Zn", "space_group": "P4mm", "property": "optical response and colour of a metal", "method": {"name": "r²SCAN", "program": "dft", "known_error": "In our tests on 21 metals, its reflectance near 633 nm missed the measured one by 4 percentage points in the median, but by 19 to 28 in copper, TiN and AuAl₂, and in an earlier test by 38 in VN."}, "notes": ["The spectrum is that of independent particles, without local fields or spin–orbit coupling. The free electrons' damping isn't calculated, but taken as 0.1 eV. The transitions between bands are smeared by 0.1 eV, and their lifetimes, which would smooth peaks and dips, are left out.", "A reflectance is a flat surface's at normal incidence, and the colour is that of its mirror reflection in daylight. They and ε are means over polarisations. The film is free-standing and has that mean ε, and the sunlight is AM1.5G. The sphere is far smaller than the wavelength, and a value for a range is a mean over photon energy.", "The lowest plasmon is taken as the first energy at which ε₁ rises through zero with an ε₂ under 2, or under 5 if that zero is sharp. The strongest peak of energy loss can lie far higher. Over 8 eV ε₁ often grazes zero, so the plasmon can be many eV wide, and another zero could have counted. Its energy hasn't been tested against measurement."], "values": {"unscreened_plasma_energy_of_free_electrons_eV": 3.57, "least_unscreened_plasma_energy_over_polarisations_eV": 2.65, "polarisation_of_plasmon_and_onset": "across c", "lowest_plasmon_eV": 11.72, "interband_onset_eV": null, "reflectance_percent": {"450 nm": 42, "550 nm": 43, "633 nm": 42, "650 nm": 43}, "permittivity_at_633_nm": {"ε1": 8.0, "ε2": 14}, "interband_ε2": {"0.5 eV": 54, "0.75 eV": 19, "1 eV": 16, "1.25 eV": 16, "1.5 eV": 15, "2 eV": 13, "3 eV": 13, "5 eV": 15}, "colour_CIELAB": {"L*": 72, "a*": -2, "b*": 1, "C*": 2}, "sunlight_absorbed_by_an_opaque_piece_percent": 53, "daylight_through_a_10_nm_film_percent": 29, "width_of_hyperbolic_range_eV": 0.0, "absorption_of_a_small_sphere_in_water_um2_per_um3": {"400 to 700 nm": 12, "700 to 1350 nm": 6.4}, "mean_interband_ε2_from_800_to_2500_nm": 21}, "structure": {"cell": {"a": 3.432, "c": 8.539}, "sites": [["Hf", "1a", 0, 0, 0], ["Hf", "1b", 0.5, 0.5, 0.4843], ["Pd", "1a", 0, 0, 0.3314], ["Pd", "1a", 0, 0, 0.6711], ["Pd", "1b", 0.5, 0.5, 0.1435], ["Zn", "1b", 0.5, 0.5, 0.8171]], "relaxed_in": "r²SCAN", "starting_structure": "a calculated one from the Open Quantum Materials Database"}, "ground_state": {"method": "r²SCAN", "program": "dft", "energy_above_hull_meV_per_atom": 0, "magnetic_order": "none"}, "notes_on_the_results": {"notes": ["The free electrons' plasma energy is 3.57 eV (3.9 across c and 2.6 along c). The plasmon is given for light polarised across c, where the crystal conducts best. That polarisation's ε₁ first rises through zero at 1.13 eV, but with an ε₂ of 16 that is too damped to count as a plasmon. The lowest zero that is sharp, or has little loss, is the plasmon at 11.72 eV.", "Up to 8 eV, the mean ε₂ of the transitions between bands has a local peak of 54 at 0.5 eV. For light polarised across c, the ε₂ of the transitions between bands is already over 1 at 0.3 eV, the lowest energy that is looked at, so no onset is given. A clear window, in which it stays under 1 just above the plasmon, is looked for only where the plasmon lies under 5 eV.", "At 633 nm, depending on the polarisation, it reflects 41% across c and 44% along c, a contrast of 2 points by the unrounded values.", "The absorption of a small sphere of it in water has no strong, clear peak between 0.5 and 5 eV, but rises to 36 μm² per μm³ by 5 eV. The sphere's plasmon needs ε₁ near −3.5 and a small ε₂.", "From 0.81 eV to 1.13 eV, ε₁ is negative for one polarisation and positive for another, and that is the widest of several such stretches. But to count as hyperbolic it has to be larger in size than ε₂ in both, and no such range is 0.05 eV wide. Within that stretch it comes nearest at 0.86 eV, where ε is −8.3 + 21i across c and 4.3 + 12i along c."]}, "run_times": {"this_property": ["r²SCAN single point with independent-particle optics (6 atoms, 588 k-points, 147-point k-mesh for the optics, 116 bands, k·p interpolation between the k-points): 55 s on 4 vCPUs (AMD EPYC)."]}}